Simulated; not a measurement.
{"formula": "LaAgAsF", "space_group": "P4/nmm", "property": "band gap under pressure", "method": {"name": "r²SCAN, from cells of slightly less and more volume with the shape and atoms relaxed, at 0 K", "program": "our DFT code", "known_error": "In our tests of r²SCAN on nine mostly stiff crystals without moments, the gap's dE/d ln V was on average 1.0 eV from the measured one and its dE/dP 7 meV per GPa, though a soft crystal's error per GPa can be many times that."}, "notes": ["The remaining notes are on the crystal's structure and ground state.", "r²SCAN puts Cu's and Ag's filled d levels too high, so such a compound's gap is typically 0.6 to 1.1 eV too narrow, and can close."], "structure": {"origin_choice": 2, "cell": {"a": 4.114, "c": 9.073}, "sites": [["La", "2c", 0.25, 0.25, 0.3253], ["Ag", "2a", 0.75, 0.25, 0], ["As", "2c", 0.25, 0.25, 0.7982], ["F", "2b", 0.75, 0.25, 0.5]], "relaxed_in": "r²SCAN", "starting_structure": "a calculated one from the Alexandria database"}, "values": {"gap_slope_with_pressure_meV_per_GPa": -27.3, "gap_slope_with_log_volume_eV": 2.46, "least_direct_gap_slope_with_log_volume_eV": 2.17, "hydrostatic_bulk_modulus_GPa": 90.4}, "ground_state": {"method": "r²SCAN", "program": "our DFT code", "energy_above_hull_meV_per_atom": 15, "band_gap_eV": 0.28, "magnetic_order": "none"}, "repeats": [{"of": "a calculation under pressure", "report": ["This is VASP's calculation of the response to pressure, in r²SCAN, after the crystal was relaxed again.", "Under pressure: with 1% less and more volume (steps of 0.01 in ln V), and the shape and atoms relaxed, the pressure changes by +0.91 and −0.89 GPa, which is a bulk modulus of 90.1 GPa.", "The r²SCAN gap changes by −25 meV when squeezed and by +24 meV when stretched, so dE/d ln V is 2.48 eV and dE/dP is −27.6 meV per GPa.", "The least direct gap changes by −22 meV when squeezed and by +21 meV when stretched, so its dE/d ln V is 2.19 eV and its dE/dP is −24.3 meV per GPa.", "To allow for noise, this repeat takes a kink 1.5 times as large as a first run would. It may leave a strained cell's shape less fully relaxed, and doesn't refine its search for the band edges."], "run_times": {"this_calculation": ["The learned potential PET-OMat, finite-difference Hessian to precondition DFT's relaxation, 4 runs (8 atoms): 10 s each on 4 vCPUs (AMD EPYC), summing to 40 s."]}}], "notes_on_the_results": {"notes": ["With 1% less and more volume (steps of 0.01 in ln V), and the shape and atoms relaxed, the pressure changes by +0.92 and −0.88 GPa, which is a bulk modulus of 90.4 GPa. Each 1% of volume changes a by 0.25% and c by 0.51%.", "The r²SCAN gap changes by −25 meV when squeezed and by +24 meV when stretched, so dE/d ln V is 2.46 eV and dE/dP is −27.3 meV per GPa.", "The least direct gap changes by −22 meV when squeezed and by +21 meV when stretched, so its dE/d ln V is 2.17 eV and its dE/dP is −24.0 meV per GPa."]}, "run_times": {"this_property": ["Our DFT code, r²SCAN relaxation in a fixed cell, 5 runs (8 atoms, 256 k-points): from 14 s (1 step) to 24 s (3 steps) on 4 vCPUs (Intel Xeon), summing to 1.7 min.", "Our DFT code, r²SCAN single point with band energies, 3 runs (8 atoms, 144 k-points): from 15 s to 24 s (both of those: bands at 102 k-points) on 4 vCPUs (Intel Xeon), summing to 58 s.", "Together these used 11 vCPU-minutes."]}}